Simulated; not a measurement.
{"formula": "TlPbInCl6", "space_group": "P312", "property": "orbital make-up of the electronic states", "method": {"name": "r²SCAN+rVV10, with Löwdin's projections of the states", "program": "our DFT code", "known_error": "In our tests on 61 crystals, our DFT code and VASP agreed within 0.05 eV on a centre and 1 point on a share nine times in ten, but another choice of orbitals often changes a share by 10 to 60% of itself, and typically moves a centre by 0.1 eV, or by 0.3 for an early metal's d and 0.7 for a metal's p."}, "notes": ["Our DFT code projects the states on free atoms' orbitals, made orthogonal by Löwdin's method, and our own script averages over energy, so counts and shares are approximate.", "A shell's centre is the mean energy of the middle 80% of its filled states, over all its element's atoms, and its marks are the means around their 10% and 90% points. Its count includes its share of the bonds, so a formally empty shell has one too.", "Energies are from the valence-band top, and states are counted down to −17 eV. A shell may have gaps between its marks, so its centre is a mean and needn't be a level. Weight in a distant band can pull a mark far out, and the centre too.", "The shares of the highest filled and the lowest empty state are means over any states that are degenerate with them. Those within 0.3 eV can differ, since a flatter band nearby can outweigh that state.", "The rest of the states lies in shells that aren't named, such as most elements' outer s, or in no orbital, as between the atoms.", "These states are calculated without spin–orbit coupling, which would split In 5p, Pb 6p and Tl 6p.", "The remaining notes are on the crystal's structure and ground state.", "Without spin–orbit coupling, the gap in r²SCAN+rVV10 of a halide of Tl or Pb is typically about 10% too narrow.", "With spin–orbit coupling a gap in r²SCAN+rVV10 is usually too narrow, so it needn't be nearer the real one than the gap without."], "structure": {"cell": {"a": 7.129, "c": 6.45}, "sites": [["Tl", "1a", 0, 0, 0], ["Pb", "1d", "1/3", "2/3", 0.5], ["In", "1f", "2/3", "1/3", 0.5], ["Cl", "6l", 0.387, 0.0376, 0.7303]], "relaxed_in": "r²SCAN+rVV10", "starting_structure": "a calculated one from the Alexandria database"}, "values": {"filled_shells": {"Tl 6s": {"electrons_per_atom": 2.0, "centre_eV": -2.76, "lower_mark_eV": -4.5, "upper_mark_eV": -0.3}, "Tl 6p": {"electrons_per_atom": 0.7, "centre_eV": null, "lower_mark_eV": null, "upper_mark_eV": -1.5}, "Pb 6s": {"electrons_per_atom": 2.0, "centre_eV": -5.84, "lower_mark_eV": -7.2, "upper_mark_eV": -0.3}, "Pb 6p": {"electrons_per_atom": 1.2, "centre_eV": null, "lower_mark_eV": null, "upper_mark_eV": -1.8}, "In 5s": {"electrons_per_atom": 0.8, "centre_eV": -6.54, "lower_mark_eV": -14.7, "upper_mark_eV": -4.7}, "In 5p": {"electrons_per_atom": 1.4, "centre_eV": null, "lower_mark_eV": null, "upper_mark_eV": -2.7}, "Cl 3p": {"electrons_per_atom": 5.4, "centre_eV": -1.89, "lower_mark_eV": -3.8, "upper_mark_eV": -0.8}}, "shares_within_0.3_eV_of_the_valence_band_top_percent": {"Cl 3p": 71, "Tl 6s": 14, "Pb 6s": 13, "the rest": 1}, "shares_within_0.3_eV_of_the_conduction_band_bottom_percent": {"In 5s": 44, "Cl 3p": 28, "Tl 6p": 16, "Pb 6p": 1, "the rest": 11}, "shares_of_the_highest_filled_state_percent": {"Cl 3p": 69, "Tl 6s": 15, "Pb 6s": 14, "In 5s": 1, "the rest": 1}, "shares_of_the_lowest_empty_state_percent": {"In 5s": 42, "Cl 3p": 25, "Tl 6p": 21, "the rest": 12}}, "ground_state": {"method": "r²SCAN+rVV10", "program": "our DFT code", "energy_above_hull_meV_per_atom": 51, "magnetic_order": "none"}, "notes_on_the_results": {"notes": ["Part of Tl 6p lies far down, among the s bands, which pull its lower mark down to −14.5 eV, and can pull its centre too, which comes out at −4.60 eV, so neither is given as a value.", "Part of Pb 6p lies far down, among the s bands, which pull its lower mark down to −14.4 eV, and can pull its centre too, which comes out at −4.08 eV, so neither is given as a value.", "Part of In 5p lies far down, among the s bands, which pull its lower mark down to −14.3 eV, and can pull its centre too, which comes out at −7.56 eV, so neither is given as a value."]}, "run_times": {"this_property": ["Our DFT code, r²SCAN+rVV10 single point with density of states (9 atoms, 4×4×4 k-mesh, 9×9×9 k-mesh for the density of states): 40 s on 16 vCPUs (Intel Xeon)."]}}